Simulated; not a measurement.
{"formula": "Ag2SiS3", "space_group": "Cc", "property": "relaxed structure and formation energy", "method": {"name": "r²SCAN", "program": "dft", "known_error": "On compounds other than oxides and halides in our tests, it missed measured formation enthalpies by 0.06 eV per atom and volumes by 1.6% on average. Its competing phases and elements may have used any of our builds. Put on one zero, their energies agreed within 0.13 meV per atom in nine of ten, but about one magnetic run in fifty ended in another state."}, "notes": ["DFT took every step of the relaxation. No distortion of lower symmetry was looked for, except any that an order of spins or orbitals brings, so the crystal may be unstable against one.", "The hull is built from a list of measured and predicted phases of these elements, in the same method. Most of those were relaxed by a learned potential and then loosely by DFT, which in a few left the potential's cell as it was.", "In our tests the cohesive energies of 22 transition metals missed by 0.4 eV per atom on average, and a compound carries its elements' errors in proportion.", "A label such as Ag1 counts that element's sites, in the structure's order.", "The formation energy is relative to fcc Ag, diamond Si and orthorhombic S₈.", "r²SCAN puts Cu's and Ag's filled d levels too high, so such a compound's gap is typically 0.6 to 1.1 eV too narrow, and can close."], "caution": "Some of these results are doubtful; see the notes after them.", "values": {"formation_energy_eV_per_atom": -0.458, "energy_above_hull_meV_per_atom": 14, "cohesive_energy_eV_per_atom": 3.67, "band_gap_eV": 1.82, "gap_is_direct": false, "least_direct_gap_eV": 1.89, "density_g_per_cm3": 4.44, "volume_Å3_per_atom": 21.19, "magnetic_order": "none", "dimensions_of_bonding": 3, "is_polar": true, "nearest_neighbours_Å": {"Si–S": 2.07, "Ag–S": 2.51}, "neighbours": {"Ag1": "4 S at 2.51 to 2.62 Å [AgS₄, with angles of 94 to 124°]", "Ag2": "4 S at 2.52 to 2.64 Å [AgS₄ tetrahedron, angles 97 to 122°]", "Si": "4 S at 2.07 to 2.23 Å [SiS₄ tetrahedron, angles 103 to 118°]", "S1": "2 Si at 2.22 and 2.23 Å (115° apart) and 2 Ag at 2.57 and 2.62 Å", "S2": "1 Si at 2.08 Å and 3 Ag (1 at 2.51, 1 at 2.52 and 1 at 2.64 Å)", "S3": "1 Si at 2.07 Å and 3 Ag (1 at 2.53, 1 at 2.57 and 1 at 2.60 Å)"}, "shortest_distances_of_other_pairs_Å": {"Ag–Ag": 3.55, "Ag–Si": 3.69, "Si–Si": 3.76}, "lowest_mixture_of_other_formulas": [{"formula": "Ag10Si3S11", "space_group": "P-1", "share_of_atoms": 0.8, "formation_energy_eV_per_atom": -0.4, "structure_is_from": "the Materials Project"}, {"formula": "SiS2", "space_group": "Ibam", "share_of_atoms": 0.2, "formation_energy_eV_per_atom": -0.759, "structure_is_from": "the Materials Project"}], "energy_above_that_mixture_meV_per_atom": 14, "lower_form_from_a_second_start": {"space_group": "Cc", "cell": {"a": 6.407, "b": 12.383, "c": 6.325, "beta": 92.64}, "sites": [["Ag", "4a", 0.1031, 0.1276, 0.1368], ["Ag", "4a", 0, 0.264, 0.5], ["Si", "4a", 0.497, 0.0735, 0.5195], ["S", "4a", 0.1406, 0.4418, 0.3401], ["S", "4a", 0.1153, 0.2818, 0.8965], ["S", "4a", 0.172, 0.0689, 0.5145]]}}, "measured": ["Measured on Ag2SiS3 (monoclinic, P21/c): density 4.3988 g/cm³ (calculated from X-ray cell)."], "structure": {"cell": {"a": 6.601, "b": 12.344, "c": 6.428, "beta": 103.86}, "sites": [["Ag", "4a", 0, 0.0999, 0], ["Ag", "4a", 0.0319, 0.2621, 0.5146], ["Si", "4a", 0.4778, 0.0792, 0.4841], ["S", "4a", 0.1036, 0.4399, 0.3373], ["S", "4a", 0.1292, 0.282, 0.9156], ["S", "4a", 0.1543, 0.0806, 0.4098]], "relaxed_in": "r²SCAN", "before_relaxation": {"source": "a calculated one from the Open Quantum Materials Database", "space_group": "Cc", "cell": {"a": 6.69, "b": 12.315, "c": 6.536, "beta": 105.27}, "sites": [["Ag", "4a", 0, 0.0993, 0], ["Ag", "4a", 0.0375, 0.2609, 0.5194], ["Si", "4a", 0.4784, 0.0789, 0.4815], ["S", "4a", 0.1029, 0.4388, 0.3365], ["S", "4a", 0.1308, 0.2817, 0.9158], ["S", "4a", 0.155, 0.0805, 0.4043]]}}, "notes_on_the_results": {"notes": ["Through its 4 S, each Ag shares corners with 7 Ag (Ag–S–Ag 86 to 123°) and 5 Si. Through its 4 S, Si shares corners with 10 Ag and 2 Si (Si–S–Si 115°).", "Started from a learned potential's guess instead, DFT relaxes the crystal into another form, with space group Cc and 20.89 Å³ per atom, which is 10 meV per atom lower.", "Neighbours in that form: Ag1 has 3 S (1 at 2.44, 1 at 2.52 and 1 at 2.60 Å) and 2 Ag at 2.95 and 3.04 Å [AgS₃, with angles of 89, 122 and 144°]. Ag2 has 4 S at 2.58 to 2.66 Å and 2 Ag at 2.95 and 3.04 Å [AgS₄, with angles of 87 to 129°]. Si has 4 S at 2.08 to 2.21 Å [SiS₄ tetrahedron, angles 104 to 114°]. S1 has 2 Si at 2.20 and 2.21 Å (112° apart) and 1 Ag at 2.60 Å. S2 has 1 Si at 2.11 Å and 3 Ag (1 at 2.44, 1 at 2.58 and 1 at 2.59 Å). S3 has 1 Si at 2.08 Å and 3 Ag (1 at 2.52, 1 at 2.60 and 1 at 2.66 Å). The shortest Ag–Si distance is 3.48 Å and Si–Si 3.65 Å.", "The other values and the later notes are of the crystal, and not of that form.", "Another structure of this formula, one from the Materials Project in space group P2_1/c, lies 11 meV per atom below the crystal. That structure has a formation energy of −0.469 eV per atom and 21.5 Å³ per atom, and is listed with 24 atoms in its primitive cell. On its own mesh of k-points, that structure's gap is 1.9 eV in r²SCAN. The Materials Project or the COD lists a sample in that space group.", "No moments survive from a start with parallel spins.", "The band gap is indirect, from a point near k = (0.56, 0.15, −0.14) to Γ. The least direct gap lies at Γ. Here k is in the reciprocal axes of the conventional cell."]}, "run_times": {"relaxation_and_ground_state": ["The learned potential PET-MAD, first guess at the structure, which DFT may not use (12 atoms): 20 s on 4 vCPUs (Intel Xeon).", "r²SCAN single point, 4 runs (12 atoms): from 19 s (36 k-points, spin-polarised) to 23 s (160 k-points) on 4 vCPUs (AMD EPYC), summing to 81 s.", "r²SCAN relaxation, 3 runs (12 atoms): from 15 s (36 k-points, 4 steps) to 21 s (36 k-points, 7 steps) on 4 vCPUs (AMD EPYC), summing to 54 s.", "r²SCAN single point with band energies (12 atoms, 36 k-points, bands at 93 k-points): 9 s on 16 vCPUs (AMD EPYC).", "r²SCAN single point with band energies, 3 runs (12 atoms, 36 k-points): from 11 s (bands at 17 k-points) to 13 s (bands at 15 k-points) on 4 vCPUs (AMD EPYC), summing to 36 s.", "Together these used 15 vCPU-minutes."]}}